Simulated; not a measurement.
{"formula": "CsEuBrCl2", "space_group": "P4/mbm", "property": "electric field gradients and quadrupole couplings", "method": {"name": "r²SCAN+rVV10", "program": "dft", "known_error": "In our tests on 74 crystals, none a known magnet or with a U, 83 quadrupole couplings lay typically 10% from the measured ones, but small ones can be far off, and in four salts with nearly degenerate d orbitals Fe's Mössbauer splittings were mostly 1.6 to 3 times too large."}, "notes": ["The gradients are for atoms at rest. Vzz is the tensor's principal value of largest size. A coupling is the size of eQVzz/h, for the isotope's tabulated quadrupole moment Q (Stone, IAEA, INDC(NDS)-0833, 2021).", "Spin–orbit coupling is left out, which can move the gradients at and beside Eu. In our tests it moved some heavy elements' by next to nothing, and Bi's in Bi₂Se₃ by over half.", "We haven't compared a gradient at Eu with measurement, so the known error doesn't cover it.", "The gradients are those of the magnetic state, whose order, uneven filling of the orbitals or slight distortion can give a site a gradient or an asymmetry that the structure's symmetry forbids. Where it makes a site's atoms differ, the largest is given. An NQR line leaves out the hyperfine field of that order, which would split it.", "The remaining notes are on the crystal's structure and ground state.", "r²SCAN can make the volume of a compound of divalent Eu 5% too small.", "r²SCAN puts europium's filled 4f states too high, so the real gap may be much wider than r²SCAN's.", "r²SCAN+rVV10 can choose the wrong magnetic order, or give one to a crystal that really has none."], "structure": {"cell": {"a": 7.677, "c": 5.976}, "sites": [["Cs", "2c", 0, 0.5, 0.5], ["Eu", "2a", 0, 0, 0], ["Br", "2b", 0, 0, 0.5], ["Cl", "4g", 0.1799, 0.6799, 0]], "relaxed_in": "r²SCAN+rVV10", "starting_structure": "a calculated one, made by putting other elements into a structure from the Materials Project or the Crystallography Open Database and relaxing it with the learned potential PET-OMat"}, "values": {"sites": {"Cs": {"Vzz_1e21_V_per_m2": 5.28, "asymmetry": 0.62, "isotope": "133Cs", "quadrupole_coupling_size_MHz": 0.438, "highest_NQR_line_MHz": 0.09}, "Eu": {"Vzz_1e21_V_per_m2": 7.1, "asymmetry": 0.0, "isotope": "151Eu", "quadrupole_coupling_size_MHz": 155, "highest_NQR_line_MHz": 46.5}, "Br": {"Vzz_1e21_V_per_m2": 4.87, "asymmetry": 0.0, "isotope": "79Br", "quadrupole_coupling_size_MHz": 36.3, "highest_NQR_line_MHz": 18.2}, "Cl": {"Vzz_1e21_V_per_m2": 2.3, "asymmetry": 0.7, "Vzz_axis": "at right angles to c", "isotope": "35Cl", "quadrupole_coupling_size_MHz": 4.55, "highest_NQR_line_MHz": 2.45}}}, "ground_state": {"method": "r²SCAN+rVV10", "program": "dft", "energy_above_hull_meV_per_atom": 24, "magnetic_order": "ferromagnetic"}, "notes_on_the_results": {"notes": ["By Löwdin's projections, Cl's p orbital along the axis of Vzz holds 1.79 electrons, and the two across it 1.84 each on average. These counts move charge from anions to cations, so they compare only between sites with like neighbours, and to about 0.03 electron. In our tests an imbalance of under 0.2 electron followed the gradient poorly."]}, "run_times": {"this_property": ["r²SCAN+rVV10 single point with electric field gradients (10 atoms, 128 k-points, spin-polarised): 62 s on 4 vCPUs (AMD EPYC).", "r²SCAN+rVV10 single point (10 atoms, 128 k-points, spin-polarised): 3.4 min on 4 vCPUs (Intel Xeon).", "Together these used 18 vCPU-minutes."]}}